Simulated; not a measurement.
{"formula": "BaSr3Pt", "space_group": "Cmc2_1", "property": "Bader charges", "method": {"name": "r²SCAN+rVV10, with Bader's analysis of the density", "program": "our DFT code", "known_error": "In our tests on over 100 crystals, our DFT code's and VASP's mean charges of an element differed by 0.01 e in the median, and by about 0.3 e at most, in perchlorates, where our DFT code's match a calculation with all the electrons."}, "notes": ["Sites are numbered by element in the order of the structure's list, and are given only where an element's atoms differ by 0.05 e or more.", "A Bader charge is not an oxidation state: in a salt it's usually smaller, and in an alloy it also counts how the atoms share the space.", "Our own script averages the atoms' charges, and gives any maximum of the density on a bond between two like atoms of a non-metal or metalloid to those atoms.", "Electrons between the atoms, as in an electride, count as an atom's unless the density has a maximum there.", "The values leave out spin–orbit coupling."], "structure": {"cell": {"a": 8.578, "b": 15.205, "c": 7.16}, "sites": [["Ba", "4a", 0, 0.0847, 0], ["Sr", "4a", 0, 0.4151, 0.4464], ["Sr", "8b", 0.2465, 0.3261, 0.9739], ["Pt", "4a", 0, 0.2498, 0.2276]], "relaxed_in": "r²SCAN+rVV10", "starting_structure": "a calculated one from the Open Quantum Materials Database"}, "values": {"mean_charges_e": {"Ba": 0.64, "Sr": 0.65, "Pt": -2.59}, "charges_of_unlike_sites_e": {"Sr1": 0.29, "Sr2": 0.83}, "mean_basin_volumes_Å3": {"Ba": 47.8, "Sr": 42.4, "Pt": 58.4}}, "ground_state": {"method": "r²SCAN+rVV10", "program": "our DFT code", "energy_above_hull_meV_per_atom": 3, "magnetic_order": "none"}, "run_times": {"this_property": ["Our DFT code, r²SCAN+rVV10 single point with Bader charges (10 atoms, 192 k-points): 23 s on 16 vCPUs (AMD EPYC)."]}}